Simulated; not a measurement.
{"formula": "Pd4Zn", "space_group": "R-3m", "property": "magnetic moments under pressure", "method": {"name": "r²SCAN, from cells of slightly less and more volume with the shape and atoms relaxed, at 0 K", "program": "dft", "known_error": "In our tests of r²SCAN on three strongly magnetic metals, the net moment's fall with pressure was within 12% of the measured one in two of them, but three times too small in YFe₂, and in 29 crystals whose d ln m/d ln V was 1 or more, another meta-GGA found no magnetic order in half, and typically differed by a factor of two in the rest."}, "caution": "The crystal's structure or ground state is in some doubt; see the notes after the results.", "structure": {"cell": {"a": 2.788, "c": 32.629}, "sites": [["Pd", "6c", 0, 0, 0.2014], ["Pd", "6c", 0, 0, 0.3951], ["Zn", "3a", 0, 0, 0]], "relaxed_in": "r²SCAN", "starting_structure": "a calculated one from the Materials Project"}, "values": {"log_moment_slope_with_log_volume": 0.41, "hydrostatic_bulk_modulus_GPa": 170}, "ground_state": {"method": "r²SCAN", "program": "dft", "energy_above_hull_meV_per_atom": 77, "magnetic_order": "antiferromagnetic", "kind_of_order_is_decided_in_this_method": false}, "notes_on_the_results": {"notes": ["With 2% less and more volume (steps of 0.02 in ln V), and the shape and atoms relaxed, in the same magnetic order, the pressure changes by +3.58 and −3.21 GPa, which is a bulk modulus of 170 GPa. Each 1% of volume changes a by 0.37% and c by 0.27%.", "The integral of the spin density's size, which is 0.15 μB per atom, changes by −0.93% when squeezed and by +0.71% when stretched, so d ln m/d ln V is 0.41.", "The remaining notes are on the crystal's structure and ground state.", "The magnetic order is undecided, since the lowest states are too close to rank with confidence. DFT often gives a metal weak moments that the real one lacks, so this one's may not be real."]}, "run_times": {"this_property": ["r²SCAN relaxation in a fixed cell, 5 runs (10 atoms, 784 k-points, spin-polarised): from 11 s (1 step) to 40 s (3 steps) on 16 vCPUs, summing to 1.7 min."]}}